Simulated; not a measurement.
{"formula": "Sb2Te2Se", "space_group": "R3m", "property": "lattice thermal conductivity", "of": {"temperature_K": 300}, "method": {"name": "the phonons' Boltzmann equation with three-phonon, four-phonon and isotope scattering, and wave-like tunnelling between branches, on forces from r²SCAN+rVV10", "program": "The DFT code, phono3py 4.13 and FourPhonon 1.3, with our own scripts for the force constants", "known_error": "In our tests near 300 K, some in PBEsol, crystals that were too anharmonic for this method or had imaginary modes came out at 0.3 to 4 times the measured value."}, "notes": ["Te and Se are ordered here on sites with like surroundings, over which a real sample may mix them at random. The conductivity is the ordered model's. Scattering by disorder is left out, so the disordered alloy's may be several times lower, above all where it mixes unlike masses.", "An element's sites are numbered in the order in which the structure lists them.", "Wavevectors q are in the reciprocal axes of the conventional cell.", "The values leave out spin–orbit coupling.", "The remaining notes are on the crystal's structure and ground state.", "The ground state's two gaps alone don't show whether spin–orbit coupling has inverted the bands.", "Without spin–orbit coupling, a narrow gap in r²SCAN+rVV10 of a compound of Sb, Te, Hg or Tl can be too wide as well as too narrow.", "With spin–orbit coupling a gap in r²SCAN+rVV10 is usually too narrow, unless the bands are inverted, so it needn't be nearer the real one than the gap without."], "caution": "Some of these results are doubtful; see the notes after them.", "values": {"conductivity_W_per_m_K": null}, "structure": {"cell": {"a": 4.202, "c": 30.187}, "sites": [["Sb", "3a", 0, 0, 0], ["Sb", "3a", 0, 0, 0.1995], ["Te", "3a", 0, 0, 0.3906], ["Te", "3a", 0, 0, 0.5986], ["Se", "3a", 0, 0, 0.8178]], "relaxed_in": "r²SCAN+rVV10", "starting_structure": "a calculated one from the Alexandria database"}, "ground_state": {"method": "r²SCAN+rVV10", "program": "dft", "energy_above_hull_meV_per_atom": 30, "magnetic_order": "none"}, "notes_on_the_results": {"notes": ["The conductivity isn't settled, since at 300 K the calculated widths of its phonons are on average 11.4% of their frequencies, and we trust this perturbation theory only up to 8%. The fitted force constants give no imaginary phonon.", "Much of the heat would pass by tunnelling between modes, which this method overestimates in a crystal of weakly bound layers, chains or molecules. The solution itself came to 0.69 W/(m K), as a mean over directions. That and the figures below may be far off, and count as no values. In our tests, crystals that were too anharmonic mostly came out at 0.4 to 0.9 times their measured conductivities, but CuI at 4 times. The force constants were fitted to the forces in 166 randomly displaced supercells, with Born charges found by perturbation theory with r²SCAN.", "By direction, the solution came to 0.83 W/(m K) in the plane of a and b, and 0.41 along c. The lowest isn't settled, since much of it is tunnelling between modes, which this method overestimates across weakly bound layers or chains.", "The heat capacity is 1.32 MJ/(m³ K). In displacements as large as classical thermal motion's, the cubic forces are 20% of the harmonic ones. The strongest bonds set that figure, which says little of a loosely held atom. Over all the modes, most of which carry little heat, the phonons' widths are on average 11.4% of their frequencies. Four-phonon collisions make 14% of the scattering of those that carry the heat.", "Half of the heat is carried by phonons below 28 cm⁻¹, and nine tenths below 103, in a spectrum that reaches 182. Half is carried by free paths of over 6.1 nm, in modes that hold 1.3% of the heat capacity. Half is carried by phonons that are faster than 1.5 km/s, and half by those that live longer than 4.2 ps. These medians follow whichever modes still carry the heat, so more scattering can raise them.", "By frequency, in steps of 20 cm⁻¹ from zero, the shares of the heat are 37, 29, 11, 8, 4, 3 and 4%, with 4% above 140. By branch, counted from the lowest at each wavevector, the first 6 carry 25, 22, 29, 3, 3 and 3%, and the other 9 together 15%.", "These are the 8 modes with the largest shares of the heat on this mesh of 2,601 wavevectors, each with its number of equivalent wavevectors, its frequency, speed and lifetime, and their joint share: branch 3 at q = (0, 0, 1/3), ×2, 9 cm⁻¹, 2.4 km/s, 130 ps, 4.7%; branch 1 at q = (1/17, 0, 0), ×6, 9 cm⁻¹, 1.8 km/s, 40 ps, 3.7%; branch 3 at q = (1/17, 0, 0), ×6, 18 cm⁻¹, 3.2 km/s, 12 ps, 3.3%; branch 3 at q = (1/17, 0, 1/3), ×6, 19 cm⁻¹, 2.8 km/s, 16 ps, 3.0%; branch 1 at q = (0, 1/17, 1/3), ×6, 9 cm⁻¹, 1.3 km/s, 70 ps, 2.6%; branch 2 at q = (1/17, 0, 0), ×6, 10 cm⁻¹, 1.8 km/s, 21 ps, 1.9%; branch 3 at q = (0, 1/17, 1/3), ×6, 21 cm⁻¹, 2.9 km/s, 9.0 ps, 1.7%; branch 1 at q = (1/17, 0, 1/3), ×6, 11 cm⁻¹, 1.7 km/s, 24 ps, 1.6%. The modes nearest Γ also stand for the longer waves that the mesh misses, so their shares, and those of the lowest frequencies, depend on the mesh.", "It would be 11% higher without four-phonon scattering, the same with one isotope of each element, and the same by relaxation times, which treat every collision as resisting the flow. Tunnelling between modes gives 36% of it, or 0.25 W/(m K), which is left out of the shares of the heat above. Our own correction for the longest sound waves, which phono3py's mesh samples poorly, gives 7% of the conductivity. In grains of 100 nm, whose walls scatter every phonon, it is 0.61 W/(m K), or 88% as much. Of the heat in those grains, tunnelling aside, half is carried below 33 cm⁻¹ and nine tenths below 115, and the lowest three branches carry 70%. Tunnelling isn't calculated again for the mean values without four-phonon scattering, with one isotope of each element and in grains, but is held at 0.25 W/(m K).", "By the fitted force constants, the lowest optical mode at Γ is 49 cm⁻¹, moving the atoms mostly perpendicular to c, with 70% of its kinetic energy on Sb (55% on Sb2 and 16% on Sb1) and 26% on Te (26% on Te1); and the lowest mode of the waves that double the cell, at q = (0, 0, 3/2), is 17 cm⁻¹, moving the atoms mostly perpendicular to c, with 57% of its kinetic energy on Sb (29% on Sb2 and 27% on Sb1) and 35% on Te (18% on Te2 and 17% on Te1). Under 40 cm⁻¹ the fit can be off by tens of cm⁻¹, and can hide a weak instability.", "At 300 K its phonons are strongly damped. Heat then also shifts their frequencies, which is left out, and can change the value by a third or more.", "A separate calculation of its harmonic spectrum, by frozen waves, found no imaginary mode at its own wavevectors.", "The remaining notes are on the crystal's structure and ground state.", "The crystal lies 30 meV per atom above another structure of this formula, a measured one (COD 9007591) in space group R-3m."]}, "run_times": {"this_property": ["Drawing of randomly displaced supercells: 1 s on 4 vCPUs (Intel Xeon).", "r²SCAN+rVV10 single point, 170 runs: from 9 s (20 atoms, 24 k-points) to 30 s (25 atoms, 36 k-points) on 16 vCPUs (AMD EPYC), summing to 51 min.", "r²SCAN DFPT permittivity and Born charges with their ground state (5 atoms, 338 k-points, 1,728-point k-mesh for the density and further k-points of its own for the field's response): 80 s on 16 vCPUs (AMD EPYC).", "phono3py and FourPhonon, phonon Boltzmann transport with three-phonon scattering and randomly sampled four-phonon processes, after a fit of force constants to given forces (5 atoms, 2,601 three-phonon q-points): 4.9 min on 16 vCPUs (AMD EPYC).", "Together these used 15 vCPU-hours."]}}